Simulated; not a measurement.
{"formula": "CuAuO2", "space_group": "C2/m", "property": "electric field gradients and quadrupole couplings", "method": {"name": "r²SCAN", "program": "dft", "known_error": "These runs use the DFT code's usual PAW data, as the ground state did."}, "notes": ["The gradients are for atoms at rest. Vzz is the tensor's principal value of largest size. A coupling is the size of eQVzz/h, for the isotope's tabulated quadrupole moment Q (Stone, IAEA, INDC(NDS)-0833, 2021).", "Spin–orbit coupling is left out, which can move the gradients at and beside Au. In our tests it moved some heavy elements' by next to nothing, and Bi's in Bi₂Se₃ by over half.", "The gradients are those of the magnetic state, whose order, uneven filling of the orbitals or slight distortion can give a site a gradient or an asymmetry that the structure's symmetry forbids. Where it makes a site's atoms differ, the largest is given. An NQR line leaves out the hyperfine field of that order, which would split it.", "The remaining notes are on the crystal's structure and ground state.", "r²SCAN binds monovalent Cu in oxides too weakly against divalent Cu and the metal, by about 0.1 eV for each Cu atom in our test against measurement. So it makes Cu₂O unstable against CuO and Cu, though the real one is stable.", "Without a U, r²SCAN can turn an insulating oxide or halide with moments into a metal.", "r²SCAN can give a metal moments that are too large, or that the real one lacks, and can choose the wrong order."], "caution": "Some of these results are doubtful; see the notes after them.", "values": {"sites": {"Cu": {"Vzz_1e21_V_per_m2": -14.0, "asymmetry": 0.12, "isotope": "63Cu", "quadrupole_coupling_size_MHz": 74.4, "highest_NQR_line_MHz": 37.3}, "Au": {"Vzz_1e21_V_per_m2": -27.5, "asymmetry": 0.35, "Vzz_axis": "towards a neighbouring O", "isotope": "197Au", "quadrupole_coupling_size_MHz": 363, "highest_NQR_line_MHz": 185}, "O": {"Vzz_1e21_V_per_m2": -9.04, "asymmetry": 0.58, "isotope": "17O", "quadrupole_coupling_size_MHz": 5.6, "highest_NQR_line_MHz": 1.59}}}, "structure": {"cell": {"a": 6.045, "b": 2.787, "c": 6.08, "beta": 97.59}, "sites": [["Cu", "2a", 0, 0, 0], ["Au", "2d", 0, 0.5, 0.5], ["O", "4i", 0.4102, 0, 0.1716]], "relaxed_in": "r²SCAN", "starting_structure": "a calculated one from the Materials Project"}, "ground_state": {"method": "r²SCAN", "program": "dft", "energy_above_hull_meV_per_atom": 24, "magnetic_order": "ferromagnetic", "kind_of_order_is_decided_in_this_method": false}, "notes_on_the_results": {"notes": ["By Löwdin's projections in the DFT code, Au's d orbitals hold 9.39 electrons, and dxy + dx²−y² − (dxz + dyz)/2 − dz² is +0.45, with z along the axis of Vzz. These counts move charge from anions to cations, so they compare only between sites with like neighbours, and to about 0.03 electron. A positive imbalance makes Vzz more positive, but uneven p orbitals, which aren't counted, often outweigh it.", "The gradient at Au is less sure than the known error says. Those of linear gold(I) were 11 to 38% too small, and those of square-planar gold(III) up to 1.9 mm/s off, most of all where the measured one is near zero.", "At Cu and O, a coarser mesh of k-points may change the gradient by up to a quarter, or by 0.04 × 10²¹ V/m² where it is small.", "The remaining notes are on the crystal's structure and ground state.", "The crystal lies 24 meV per atom above another structure of this formula, one built by analogy with a form of AgCuO₂, in space group P6_3/mmc.", "The magnetic order is undecided, since the lowest states are too close to rank with confidence."]}, "run_times": {"this_property": ["r²SCAN single point with electric field gradients (4 atoms, 20,480 k-points, spin-polarised): 80 s on 16 vCPUs (AMD EPYC).", "r²SCAN single point with electric field gradients on a coarser k-mesh as a check (4 atoms, 8,232 k-points, spin-polarised): 2.3 min on 16 vCPUs (Intel Xeon).", "r²SCAN single point (4 atoms, 4,608 k-points, spin-polarised): 65 s on 16 vCPUs (AMD EPYC).", "Together these used 75 vCPU-minutes."]}}